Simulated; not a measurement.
{"formula": "Ti2RuIr", "space_group": "Fm-3m", "property": "magnetic ground state among collinear orders", "method": {"name": "r²SCAN", "program": "dft", "known_error": "On metals with no moment on V to Ni or in an f shell in our tests, it told rightly whether a magnet has a net moment or is an antiferromagnet in 4 of 7, gave moments to 7 of 18 that have no magnetic order, and made weak magnets' moments several times too large. Its competing phases and elements may have used any of our builds. Put on one zero, their energies agreed within 0.13 meV per atom in nine of ten, but about one magnetic run in fifty ended in another state."}, "notes": ["The moments are spins alone, and a site's is that within a sphere whose radius is about 0.4 of its atom's shortest bond.", "The values with spin–orbit coupling rest on a further run, with no atom moved and the spins started along c. All the others leave it out.", "The polarisation is averaged over about 0.1 eV."], "caution": "Some of these results are doubtful; see the notes after them.", "values": {"magnetic_order": "ferromagnetic", "kind_of_order_is_decided_in_this_method": false, "net_moment_μB_per_formula_unit": 0.16, "magnetisation_T": 0.031, "site_moments_μB": {"Ru": 0.12, "Ir": 0.06}, "spin_polarisation_at_fermi_level_percent": 24, "with_spin_orbit": {"net_spin_moment_μB_per_formula_unit": 0.19}, "without_it_on_the_same_k_points": {"net_spin_moment_μB_per_formula_unit": 0.14}, "list_of_orders": [{"order": "parallel spins", "energy_meV_per_magnetic_atom": 0}, {"order": "no moments", "energy_meV_per_magnetic_atom": 1.2}]}, "structure": {"cell": {"a": 6.159}, "sites": [["Ti", "8c", 0.25, 0.25, 0.25], ["Ru", "4a", 0, 0, 0], ["Ir", "4b", 0.5, 0.5, 0.5]], "relaxed_in": "r²SCAN", "starting_structure": "a calculated one from the Materials Project"}, "ground_state": {"method": "r²SCAN", "program": "dft", "energy_above_hull_meV_per_atom": 35}, "notes_on_the_results": {"notes": ["By their coarse meshes of k-points, the list's energies can be several meV off.", "The magnetic order is undecided, since the lowest states are too close to rank with confidence. The values are for one of them. DFT often gives a metal weak moments that the real one lacks, so this one's may not be real.", "This is the lowest state found from seven collinear starts. The list's distances and energies, per Ru or Ir atom, are from rougher runs with fewer k-points, on the structure relaxed from parallel spins. With the two compared states relaxed and with the full k-points, the best other state lies 0.3 meV per Ru or Ir atom higher."]}}